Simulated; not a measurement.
{"formula": "Cu3MnSe4", "space_group": "P-43m", "property": "Bader charges", "method": {"name": "r²SCAN, with Bader's analysis of the density", "program": "our DFT code", "known_error": "In our tests on over 100 crystals, our DFT code's and VASP's mean charges of an element differed by 0.01 e in the median, and by about 0.3 e at most, in perchlorates, where our DFT code's match a calculation with all the electrons."}, "notes": ["A Bader charge is not an oxidation state: in a salt it's usually smaller, and in an alloy it also counts how the atoms share the space.", "Our own script averages the atoms' charges, and gives any maximum of the density on a bond between two like atoms of a non-metal or metalloid to those atoms.", "Electrons between the atoms, as in an electride, count as an atom's unless the density has a maximum there.", "The remaining notes are on the crystal's structure and ground state.", "Without a U, r²SCAN can turn an insulating sulfide or selenide with moments into a metal, as r²SCAN did GaV₄S₈ in our tests, though most such metals had no gap in HSE06 either.", "r²SCAN can give a metal moments that are too large, or that the real one lacks, and can choose the wrong order."], "caution": "The crystal's structure or ground state is in some doubt; see the notes after the results.", "structure": {"cell": {"a": 5.583}, "sites": [["Cu", "3c", 0, 0.5, 0.5], ["Mn", "1b", 0.5, 0.5, 0.5], ["Se", "4e", 0.2554, 0.2554, 0.2554]], "relaxed_in": "r²SCAN", "starting_structure": "a calculated one, made by putting other elements into a structure from the Materials Project or the Crystallography Open Database and relaxing it with the learned potential PET-OMat"}, "values": {"mean_charges_e": {"Cu": 0.44, "Mn": 0.98, "Se": -0.58}, "mean_basin_volumes_Å3": {"Cu": 14.3, "Mn": 11.2, "Se": 29.9}}, "ground_state": {"method": "r²SCAN", "program": "our DFT code", "energy_above_hull_meV_per_atom": 32, "magnetic_order": "ferromagnetic", "kind_of_order_is_decided_in_this_method": false}, "notes_on_the_results": {"notes": ["The remaining notes are on the crystal's structure and ground state.", "The magnetic order is undecided, since the lowest states are too close to rank with confidence."]}, "run_times": {"this_property": ["Our DFT code, r²SCAN single point with Bader charges (8 atoms, 500 k-points, spin-polarised): 1.9 min on 4 vCPUs (AMD EPYC)."]}}